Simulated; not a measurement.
{"formula": "Sc2TiZnC", "space_group": "P4/mmm", "property": "electric field gradients and quadrupole couplings", "method": {"name": "r²SCAN", "program": "dft", "known_error": "In our tests on 74 crystals, none a known magnet or with a U, 83 quadrupole couplings lay typically 10% from the measured ones, but small ones can be far off, and in four salts with nearly degenerate d orbitals Fe's Mössbauer splittings were mostly 1.6 to 3 times too large."}, "notes": ["The gradients are for atoms at rest. Vzz is the tensor's principal value of largest size. A coupling is the size of eQVzz/h, for the isotope's tabulated quadrupole moment Q (Stone, IAEA, INDC(NDS)-0833, 2021).", "The gradients are those of the magnetic state, whose order, uneven filling of the orbitals or slight distortion can give a site a gradient or an asymmetry that the structure's symmetry forbids. Where it makes a site's atoms differ, the largest is given. An NQR line leaves out the hyperfine field of that order, which would split it."], "caution": "Some of these results are doubtful; see the notes after them.", "structure": {"cell": {"a": 4.474, "c": 4.185}, "sites": [["Sc", "2e", 0, 0.5, 0.5], ["Ti", "1a", 0, 0, 0], ["Zn", "1c", 0.5, 0.5, 0], ["C", "1b", 0, 0, 0.5]], "relaxed_in": "r²SCAN", "starting_structure": "a calculated one from the Alexandria database"}, "values": {"sites": {"Sc": {"Vzz_1e21_V_per_m2": -9.15, "asymmetry": 0.1, "Vzz_axis": "at right angles to c (towards a neighbouring C)", "isotope": "45Sc", "quadrupole_coupling_size_MHz": 48.6, "highest_NQR_line_MHz": 10.4}, "Ti": {"Vzz_1e21_V_per_m2": -15.7, "asymmetry": 0.0, "isotope": "49Ti", "quadrupole_coupling_size_MHz": 93.8, "highest_NQR_line_MHz": 20.1}, "Zn": {"Vzz_1e21_V_per_m2": 0.75, "asymmetry": 0.0, "isotope": "67Zn", "quadrupole_coupling_size_MHz": 2.21, "highest_NQR_line_MHz": 0.662}, "C": {"Vzz_1e21_V_per_m2": -0.86, "asymmetry": 0.0}}}, "ground_state": {"method": "r²SCAN", "program": "dft", "energy_above_hull_meV_per_atom": 81, "magnetic_order": "antiferromagnetic"}, "notes_on_the_results": {"notes": ["Among the atoms of Sc, Vzz lies along 2 different directions.", "At Ti, Zn and C, a coarser mesh of k-points may change the gradient by up to a quarter, or by 0.04 × 10²¹ V/m² where it is small.", "The remaining notes are on the crystal's structure and ground state.", "Only some starts reach its moments, and DFT often gives such a metal moments that the real one lacks, so this one's may not be real."]}, "run_times": {"this_property": ["r²SCAN single point with electric field gradients, 2 runs (10 atoms, spin-polarised): 18 s (1,078 k-points) and 34 s (2,268 k-points) on 16 vCPUs (AMD EPYC)."]}}